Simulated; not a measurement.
{"formula": "TiFe", "space_group": "Pm-3m", "property": "the elastic constants, and the bulk, shear and Young's moduli, in HSE06", "method": {"name": "small strains in HSE06, starting from the crystal as relaxed in HSE06", "program": "dft", "run_in": "HSE06", "in_general": "The crystal is relaxed in HSE06, with D3 dispersion if its ground state is in HSE06+D3 or has layers, chains or molecules, and strained slightly along each independent direction, in its magnetic order. Each cell's atoms are relaxed on a coarse k-mesh, and r²SCAN's change of stress on a fine one corrects for that, except in magnetic, correlated or nearly gapless insulators. The moduli are Hill's means at 0 K. The DFT code relaxes the crystal and each strained cell's atoms, and gives the stresses. Our own scripts combine them and fit the constants."}, "caution": "Some of these results are doubtful; see the notes after them.", "values": {"bulk_modulus_in_HSE06_in_GPa": null, "shear_modulus_in_HSE06_in_GPa": null, "Young's_modulus_in_HSE06_in_GPa": null}, "structure": {"cell": {"a": 3.075}, "sites": [["Ti", "1a", 0, 0, 0], ["Fe", "1b", 0.5, 0.5, 0.5]], "relaxed_in": "HSE06", "starting_structure": "a measured one from the Crystallography Open Database"}, "notes_on_the_results": {"notes": ["There are no reliable elastic constants in HSE06. A strained cell lies 4.4 meV per atom lower than it would if its stress were linear in the strain, so the stresses give no reliable elastic constants. That can happen where a strain lets an open shell's orbitals or spins settle into another state, or where the crystal is near an instability.", "A linear fit to the stresses all the same gives, in GPa, C₁₁ = 136, C₁₂ = 82.3, C₄₄ = −57.8 (atoms relaxed under strains of about 2%). By those the crystal would be mechanically unstable. These numbers may be far off, and don't count as results."]}, "run_times": {"this_calculation": ["r²SCAN relaxation in a fixed cell for the elastic constants, 3 runs (2 atoms, 27×27×27 k-mesh, spin-polarised, 1 step): 14 to 38 s each on 16 vCPUs (AMD EPYC), summing to 88 s.", "HSE06 relaxation in a fixed cell for the elastic constants, 3 runs (2 atoms, 1,458 k-points, spin-polarised, 1 step): 58 s to 2.8 min each on 16 vCPUs, summing to 5.6 min.", "r²SCAN single point for the elastic constants, 6 runs (2 atoms, spin-polarised): from 6 s (1,458 k-points) to 38 s (27×27×27 k-mesh) on 4 vCPUs (Intel Xeon), summing to 2.0 min.", "r²SCAN single point for the elastic constants, 2 runs (2 atoms, 27×27×27 k-mesh, spin-polarised): 24 to 25 s each on 16 vCPUs (AMD EPYC).", "HSE06 single point for the elastic constants, 2 runs (2 atoms, 2,000 k-points, spin-polarised): 3.5 to 3.6 min each on 16 vCPUs (AMD EPYC).", "Together these used 4.1 vCPU-hours."]}}